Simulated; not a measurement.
{"formula": "AgZn2AlS4", "space_group": "I-42m", "property": "point defect", "of": {"defect": "In on Zn's site"}, "method": {"name": "HSE06 supercell at one k-point, with the atoms held where r²SCAN left them after a search in PBEsol, and corrected for its size", "program": "VASP 6.6.1, with our DFT code for the band gap and the permittivities, and pydefect 0.10.1 for the correction", "known_error": "Twenty donors' levels were 0.13 eV from measured ones on average, but the eight deeper than 0.1 eV were 0.3 off and the worst 1.2."}, "notes": ["Charges from +1 to −1 were calculated, in a supercell of 48 atoms whose images lie 10.2 Å apart. There, at one mean-value k-point, away from Γ, VASP relaxed seven defect structures with PBEsol, and then, with r²SCAN, the best at each charge that the defect held. A relaxation stops, often at its first step in the second functional, once it is predicted to gain under 4 meV more in the first or 8 meV in the second, and that gain is counted. One that runs out of steps may have up to 50 meV left. The size correction (after Kumagai and Oba) uses a static permittivity of 8.1 to 8.3 by axis.", "Only the nearest neighbours are listed, so longer bonds may be left out.", "The remaining notes are on the crystal's structure and ground state.", "r²SCAN puts Cu's and Ag's filled d levels too high, so such a compound's gap is typically 0.6 to 1.1 eV too narrow, and can close."], "caution": "Some of these results are doubtful; see the notes after them.", "values": {"host_band_gap_eV": 3.09, "stable_charges": null, "transition_levels": [{"charges": "+1/0", "above_valence_band_eV": null, "below_conduction_band_eV": null}, {"charges": "0/-1", "above_valence_band_eV": null, "below_conduction_band_eV": null}]}, "structure": {"cell": {"a": 5.538, "c": 10.63}, "sites": [["Ag", "2a", 0, 0, 0], ["Zn", "4d", 0, 0.5, 0.25], ["Al", "2b", 0, 0, 0.5], ["S", "8i", 0.2292, 0.2292, 0.3711]], "relaxed_in": "r²SCAN", "starting_structure": "a calculated one from the Alexandria database"}, "ground_state": {"method": "r²SCAN", "program": "our DFT code", "energy_above_hull_meV_per_atom": 13, "magnetic_order": "none"}, "notes_on_the_results": {"notes": ["VASP then ran HSE06 on four of the defect's structures and on the perfect cell, with the atoms held. Those are the states that were stable in r²SCAN or might become so, and the hybrid hasn't tested any other charge. The valence-band top is the perfect cell's highest level, moved by r²SCAN's step from its k-point to the true top, and the gap of 3.1 eV is HSE06's by our DFT code.", "As the Fermi level rises through the gap, the defect's charge seems to go from +1 to 0, then −1. (+1/0) isn't settled: at a charge of 0, the study in r²SCAN, with self-interaction taken out, traps its electron, and the hybrid binds it less than that study does, and by under 0.6 eV if at all, on a structure from that study. Whatever that state's energy, the charges +1 and −1 cross 2.84 eV above the valence-band top and 0.25 eV below the conduction-band bottom, so the donor level is at least that deep. (0/−1) isn't settled: at a charge of 0, the study in r²SCAN, with self-interaction taken out, traps its electron, and the hybrid binds it less than that study does, and by under 0.6 eV if at all, on a structure from that study. The charge of −1 may not be stable at all, since the state at a charge of 0 may lie lower.", "Counting from the valence-band top, the study from r²SCAN's energies, in the same gap, has (+1/0) at 2.32 eV. That study's energy at a charge of 0 isn't plain r²SCAN's, whose self-interaction tends to spread a carrier. The trapped electron's energy is taken from its orbital, as calculated in the same structure without that carrier. Not all of that study's levels are settled.", "At a charge of +1, it has 4 S at 2.48 Å, where Zn had 4 S at 2.35 Å. At a charge of −1, it has 4 S at 2.76 to 2.89 Å and 1 Ag at 3.26 Å, where Zn had 4 S at 2.35 Å, and lies 0.6 Å off the site, and one S atom has moved 0.8 Å away from the defect's site.", "With self-interaction taken out, the study in r²SCAN traps an electron 0.77 eV from the conduction-band bottom, at a charge of 0. Methods can differ by half an eV or more on such a carrier, even on one structure.", "These further numbers aren't settled. A state at a charge of 0 isn't counted, since a carrier is bound less than in r²SCAN with its self-interaction taken out. If it is counted, then by HSE06's own states, at +1, 0 and −1, (+1/0) lies 0.30 eV below the conduction-band bottom, and (0/−1) lies 0.20 eV below the conduction-band bottom.", "No starting structure put a second electron into the first one's distortion, so a state with two may lie lower than any here, which would deepen its level or add one.", "HSE06 often makes so wide a gap too narrow, by a few tenths of an eV or, in the widest, by over 2 eV, so levels may lie further from one edge or both than is given, and one just inside the true gap may be missed."]}, "run_times": {"this_property": ["Our DFT code, r²SCAN single point (8 atoms, 75 k-points): 6 s on 4 vCPUs (AMD EPYC).", "Our DFT code, HSE06 single point with band energies (8 atoms, 75 k-points, bands at 3 k-points): 30 s on 16 vCPUs (AMD EPYC).", "Our DFT code, r²SCAN single point with band energies (8 atoms, 147 k-points, bands at 4 k-points): 8 s on 4 vCPUs (AMD EPYC).", "Our DFT code, r²SCAN DFPT Γ-point phonons, permittivity and Born charges with their ground state (8 atoms, 5×5×5 k-mesh, further k-points of its own for the field's response): 22 s on 16 vCPUs (AMD EPYC).", "pydefect, finite-size charge corrections, 13 runs: 2 to 4 s each on 4 vCPUs (AMD EPYC), summing to 38 s.", "Its runs, timed or not, include those on the perfect crystal, and the semilocal search for the defect's structures."]}}